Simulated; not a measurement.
{"series": "Exchange of Me in InMe2Z with NH3, in the gas", "what_changes": "the ligand Z, which stays", "about": "These values are gathered from the members' own records, and the series may have further members that aren't given here. A pair of members is compared in the methods that have both. The methods disagree on it if two put it in opposite orders, each by more than any stated margin, and it's otherwise too close to tell if one is within that margin. Signs are counted likewise. A percentage is null where the mean size is within the margin. Agreement between methods doesn't show that they're right.", "quantities": [{"quantity": "the reaction's enthalpy at 298 K, in kJ/mol", "methods_and_checks": ["Single points, in Gaussian bases, on PBE0-D3(BJ) structures, with shared vibrational and spin–orbit terms. CCSD(T) is in a triple-zeta basis, with MP2's correction to quadruple zeta. A member may never have been made. The check that follows covers only the members that are marked as within it. On 30 measured exchange enthalpies (nearly all the mean, per ligand, of replacing all of a centre's halides, methyls or hydrides with HF or water), ωB97M-V is off by a mean of 5 kJ/mol (11%), and passes the marks that were set beforehand."], "members": [{"member": "InMe3 (Z = Me)", "ωB97M-V": -45.1, "PBE0-D3(BJ)": -42.9, "r²SCAN-D4": -49.5, "ωB97M(2)": -48.2, "CCSD(T)": -47.0}, {"member": "InMe2Cl (Z = Cl)", "ωB97M-V": -29.8, "PBE0-D3(BJ)": -27.4, "r²SCAN-D4": -33.0, "ωB97M(2)": -32.7, "CCSD(T)": -31.4}, {"member": "InMe2(OiPr) (Z = OiPr, isopropoxo)", "ωB97M-V": -30.1, "PBE0-D3(BJ)": -27.7, "r²SCAN-D4": -33.0, "ωB97M(2)": -32.7, "CCSD(T)": -31.7}, {"member": "InMe2(dmp) (Z = dmp, 3-dimethylaminopropyl)", "ωB97M-V": -39.1, "PBE0-D3(BJ)": -37.8, "r²SCAN-D4": -43.7, "ωB97M(2)": -41.6, "CCSD(T)": -41.0}], "agreement": {"margin": 4.0, "all methods": {"on_each_member's_sign": {"agree": 4, "disagree": 0}, "on_each_pair's_order": {"agree": 5, "disagree": 0, "too_close_to_tell": 1}}, "PBE0-D3(BJ) against ωB97M-V": {"on_each_member's_sign": {"agree": 4, "disagree": 0}, "on_each_pair's_order": {"agree": 5, "disagree": 0, "too_close_to_tell": 1}, "mean_difference": 2.08, "mean_absolute_difference_as_percent_of_the_mean_size": 5.8, "mean_absolute_difference_in_changes_between_members_as_percent_of_their_mean_size": 6.4}, "r²SCAN-D4 against ωB97M-V": {"on_each_member's_sign": {"agree": 4, "disagree": 0}, "on_each_pair's_order": {"agree": 5, "disagree": 0, "too_close_to_tell": 1}, "mean_difference": -3.77, "mean_absolute_difference_as_percent_of_the_mean_size": 10.5, "mean_absolute_difference_in_changes_between_members_as_percent_of_their_mean_size": 11.5}, "ωB97M(2) against ωB97M-V": {"on_each_member's_sign": {"agree": 4, "disagree": 0}, "on_each_pair's_order": {"agree": 5, "disagree": 0, "too_close_to_tell": 1}, "mean_difference": -2.78, "mean_absolute_difference_as_percent_of_the_mean_size": 7.7, "mean_absolute_difference_in_changes_between_members_as_percent_of_their_mean_size": 3.8}, "CCSD(T) against ωB97M-V": {"on_each_member's_sign": {"agree": 4, "disagree": 0}, "on_each_pair's_order": {"agree": 5, "disagree": 0, "too_close_to_tell": 1}, "mean_difference": -1.75, "mean_absolute_difference_as_percent_of_the_mean_size": 4.9, "mean_absolute_difference_in_changes_between_members_as_percent_of_their_mean_size": 2.2}}}, {"quantity": "the saddle point's enthalpy over the separate reactants at 298 K, in kJ/mol", "methods_and_checks": ["Single points, in Gaussian bases, on PBE0-D3(BJ) structures, with shared vibrational and spin–orbit terms. CCSD(T) is in a triple-zeta basis, with MP2's correction to quadruple zeta. A member may never have been made. The check that follows covers only the members that are marked as within it. A check on 9 measured activation energies (of β-hydride elimination from alkyls of B, Al and Ga, and of the decay of SiH4, Si2H6 and GeH4) missed its marks, as only 5 gave a saddle in PBE0. With ωB97M-V added for such saddles, 9 of the same cases give one, and ωB97M-V is off by a mean of 10 kJ/mol (6.3%), and most on Si2H6, whose saddle lies under its products. Its changes between like molecules are 83% off, and too few are clear for a verdict. Any complex of the two reactants isn't calculated here. Where a Lewis acid meets a base such as NH3 or H2O, the barrier from their complex can be higher by 100 kJ/mol or more."], "members": [{"member": "InMe3 (Z = Me)", "ωB97M-V": 70.2, "PBE0-D3(BJ)": 59.0, "r²SCAN-D4": 49.6, "ωB97M(2)": 70.9, "CCSD(T)": 71.4}, {"member": "InMe2Cl (Z = Cl)", "ωB97M-V": 86.2, "PBE0-D3(BJ)": 75.7, "r²SCAN-D4": 67.5, "ωB97M(2)": 87.1, "CCSD(T)": 88.5}, {"member": "InMe2(OiPr) (Z = OiPr, isopropoxo)", "ωB97M-V": 86.5, "PBE0-D3(BJ)": 76.0, "r²SCAN-D4": 67.6, "ωB97M(2)": 89.2, "CCSD(T)": 89.9}, {"member": "InMe2(dmp) (Z = dmp, 3-dimethylaminopropyl)", "ωB97M-V": 98.8, "PBE0-D3(BJ)": 86.8, "r²SCAN-D4": 78.5, "ωB97M(2)": 102.4, "CCSD(T)": 102.8}], "agreement": {"margin": 4.0, "all methods": {"on_each_member's_sign": {"agree": 4, "disagree": 0}, "on_each_pair's_order": {"agree": 5, "disagree": 0, "too_close_to_tell": 1}}, "PBE0-D3(BJ) against ωB97M-V": {"on_each_member's_sign": {"agree": 4, "disagree": 0}, "on_each_pair's_order": {"agree": 5, "disagree": 0, "too_close_to_tell": 1}, "mean_difference": -11.1, "mean_absolute_difference_as_percent_of_the_mean_size": 12.9, "mean_absolute_difference_in_changes_between_members_as_percent_of_their_mean_size": 6.0}, "r²SCAN-D4 against ωB97M-V": {"on_each_member's_sign": {"agree": 4, "disagree": 0}, "on_each_pair's_order": {"agree": 5, "disagree": 0, "too_close_to_tell": 1}, "mean_difference": -19.6, "mean_absolute_difference_as_percent_of_the_mean_size": 23.0, "mean_absolute_difference_in_changes_between_members_as_percent_of_their_mean_size": 8.2}, "ωB97M(2) against ωB97M-V": {"on_each_member's_sign": {"agree": 4, "disagree": 0}, "on_each_pair's_order": {"agree": 5, "disagree": 0, "too_close_to_tell": 1}, "mean_difference": 1.98, "mean_absolute_difference_as_percent_of_the_mean_size": 2.3, "mean_absolute_difference_in_changes_between_members_as_percent_of_their_mean_size": 12.2}, "CCSD(T) against ωB97M-V": {"on_each_member's_sign": {"agree": 4, "disagree": 0}, "on_each_pair's_order": {"agree": 5, "disagree": 0, "too_close_to_tell": 1}, "mean_difference": 2.73, "mean_absolute_difference_as_percent_of_the_mean_size": 3.2, "mean_absolute_difference_in_changes_between_members_as_percent_of_their_mean_size": 11.0}}}]}